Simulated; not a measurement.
{"formula": "CrSb2", "space_group": "Pnnm", "property": "the elastic constants, and the bulk, shear and Young's moduli, in a hybrid", "method": {"name": "small strains in a hybrid, starting from the crystal as relaxed in r²SCAN0", "program": "dft", "run_in": "r²SCAN0", "in_general": "The crystal is strained slightly along each independent direction, in the hybrid that relaxed it and its own magnetic order. Each cell's atoms are relaxed on a coarse k-mesh, and r²SCAN's change of stress on a fine one corrects for that, except in a magnetic or correlated insulator, or where a strain nearly closes r²SCAN's gap. The moduli are Hill's means at 0 K. The DFT code relaxes the crystal and each strained cell's atoms, and gives the stresses. Our own scripts combine them and fit the constants.", "caveats": ["Those differ slightly, which adds to the error of any difference between the runs, and can by itself fail a check."]}, "caution": "Some of these results are doubtful; see the notes after them.", "structure": {"cell": {"a": 6.25, "b": 7.031, "c": 3.252}, "sites": [["Cr", "2a", 0, 0, 0], ["Sb", "4g", 0.1663, 0.3659, 0]], "relaxed_in": "r²SCAN0", "starting_structure": "a measured one from the Crystallography Open Database"}, "values": {"bulk_modulus_in_GPa": 64, "shear_modulus_in_GPa": 43, "Young's_modulus_in_GPa": 106}, "notes_on_the_results": {"notes": ["The DFT code strained the relaxed crystal in r²SCAN0. Its largest moment is 3.60 μB. Its stresses are corrected for a coarse k-mesh by runs of r²SCAN. r²SCAN has next to no gap there, so that correction is rough. With unscreened exchange a metal's shear constants may be further off. HSE06 is poor for d metals. In a magnetic alloy or element, r²SCAN0 has several states of the d orbitals, and one of lower symmetry may lie below this one. In our tests in HSE06 one did in four of eight such metals, by 0.04 to 0.21 eV per atom.", "Elastic constants in GPa (atoms relaxed under strains of about 2%, x along a and y in the plane of a and b, averaged over magnetic domains): C₁₁ = 114, C₁₂ = 25.8, C₁₃ = 43.4, C₂₂ = 143, C₂₃ = 25.7, C₃₃ = 131, C₄₄ = 30.0, C₅₅ = 35.4, C₆₆ = 62.1.", "A polycrystal, by Hill's mean: bulk modulus 64.1 GPa, shear modulus 43.3 GPa, Young's modulus 106 GPa, Poisson's ratio 0.22.", "With 24 k-points on the coarse mesh in place of 20, the bulk and shear moduli are 64.9 and 41.2 GPa, and single strains' stiffnesses move by up to 23%.", "Held at the hybrid's lattice and not its own, and with its atoms relaxed, r²SCAN gives a bulk modulus of 60.8 GPa and a shear modulus of 42.5 GPa."], "on_the_method": {"caveats": ["The DFT code strained the relaxed crystal in r²SCAN0. Its largest moment is 3.60 μB. Its stresses are corrected for a coarse k-mesh by runs of r²SCAN.", "With 24 k-points on the coarse mesh in place of 20, the bulk and shear moduli are 64.9 and 41.2 GPa, and single strains' stiffnesses move by up to 23%.", "r²SCAN has next to no gap there, so that correction is rough. With unscreened exchange a metal's shear constants may be further off. HSE06 is poor for d metals. In a magnetic alloy or element, r²SCAN0 has several states of the d orbitals, and one of lower symmetry may lie below this one. In our tests in HSE06 one did in four of eight such metals, by 0.04 to 0.21 eV per atom."]}}, "run_times": {"this_calculation": ["r²SCAN relaxation in a fixed cell for the elastic constants, 9 runs (12 atoms, 504 k-points, spin-polarised): from 2.0 min to 7.7 min (both of those: 5 steps) on 16 vCPUs, summing to 42 min.", "r²SCAN0 relaxation in a fixed cell for the elastic constants, 9 runs (12 atoms, 20 k-points, spin-polarised): from 5.1 min (3 steps) to 18 min (5 steps) on 16 vCPUs, summing to 85 min.", "r²SCAN single point for the elastic constants, 17 runs (12 atoms, spin-polarised): from 6 s (20 k-points) to 17 s (24 k-points) on 4 vCPUs, summing to 3.0 min.", "r²SCAN single point for the elastic constants, 9 runs (12 atoms, 504 k-points, spin-polarised): 29 s to 1.7 min each on 16 vCPUs, summing to 8.4 min.", "r²SCAN0 single point for the elastic constants, 8 runs (12 atoms, 24 k-points, spin-polarised): 3.8 to 15 min each on 16 vCPUs, summing to 51 min.", "Together these used 50 vCPU-hours."]}}